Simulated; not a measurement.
{"formula": "YHfSi", "space_group": "P4/nmm", "property": "electric field gradients and quadrupole couplings", "method": {"name": "r²SCAN", "program": "dft", "known_error": "These runs use the DFT code's usual PAW data, as the ground state did."}, "notes": ["The gradients are for atoms at rest. Vzz is the tensor's principal value of largest size. A coupling is the size of eQVzz/h, for the isotope's tabulated quadrupole moment Q (Stone, IAEA, INDC(NDS)-0833, 2021).", "Spin–orbit coupling is left out, which can move the gradients at and beside Hf. In our tests it moved some heavy elements' by next to nothing, and Bi's in Bi₂Se₃ by over half.", "The gradients are those of the magnetic state, whose order, uneven filling of the orbitals or slight distortion can give a site a gradient or an asymmetry that the structure's symmetry forbids. Where it makes a site's atoms differ, the largest is given. An NQR line leaves out the hyperfine field of that order, which would split it."], "caution": "Some of these results are doubtful; see the notes after them.", "structure": {"origin_choice": 2, "cell": {"a": 4.165, "c": 7.763}, "sites": [["Y", "2c", 0.25, 0.25, 0.3485], ["Hf", "2a", 0.75, 0.25, 0], ["Si", "2c", 0.25, 0.25, 0.7496]], "relaxed_in": "r²SCAN", "starting_structure": "a calculated one from the Alexandria database"}, "values": {"sites": {"Y": {"Vzz_1e21_V_per_m2": -5.06, "asymmetry": 0.0}, "Hf": {"Vzz_1e21_V_per_m2": -3.41, "asymmetry": 0.0, "Vzz_axis": "along c", "isotope": "177Hf", "quadrupole_coupling_size_MHz": 278, "highest_NQR_line_MHz": 59.6}, "Si": {"Vzz_1e21_V_per_m2": 0.05, "asymmetry": 0.0}}}, "ground_state": {"method": "r²SCAN", "program": "dft", "energy_above_hull_meV_per_atom": 67, "magnetic_order": "ferrimagnetic", "kind_of_order_is_decided_in_this_method": false}, "notes_on_the_results": {"notes": ["At Y and Si, a coarser mesh of k-points may change the gradient by up to a quarter, or by 0.04 × 10²¹ V/m² where it is small.", "The remaining notes are on the crystal's structure and ground state.", "The magnetic order is undecided, since the lowest states are too close to rank with confidence. DFT often gives a metal weak moments that the real one lacks, so this one's may not be real."]}, "run_times": {"this_property": ["r²SCAN single point with electric field gradients (6 atoms, 2,800 k-points, spin-polarised): 4.0 min on 4 vCPUs (Intel Xeon).", "r²SCAN single point with electric field gradients on a coarser k-mesh as a check (6 atoms, 1,352 k-points, spin-polarised): 90 s on 4 vCPUs (Intel Xeon).", "Together these used 22 vCPU-minutes."]}}